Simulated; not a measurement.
{"conductor": "HfN (rock salt)", "space_group": "Fm-3m (225)", "shape": "a free-standing wire along [111]", "atoms_in_the_bare_cut's_repeat": "Hf10N10", "nominal_diameter_nm_at_r²SCAN's_lattice": 0.61, "series": ["The wires of HfN (rock salt) along [111]"], "about": "The ballistic conductance counts the channels that are open along the current, with the atoms at rest. It's the most that this perfect periodic structure could pass, with ideal contacts, and isn't a resistivity: a real line conducts far less once it's longer than a mean free path, and roughness can scatter its surface's states most.", "method": "Plane-wave PAW DFT in VASP, in r²SCAN, PBEsol and RPBE, at 450 eV, with the datasets N and Hf_pv, about 11 Å of vacuum and no dipole correction. The structure is r²SCAN's, and in PBEsol and RPBE it's scaled evenly to that method's own bulk volume, without being relaxed again. The self-consistent run, which gives the work function, has a Gaussian smearing of 0.06 eV, and k-points that span 60 Å or more. In its fixed potential we took the bands and their slopes at 27 k-points in r²SCAN, on a mesh that is 3 times as fine near the Fermi level. Our own script then continued each level linearly across its cell of that mesh, found the chemical potential at 300 K, and averaged the number of open channels over the electrons' energies. The bulk's values are calculated likewise, along the same direction. The nominal diameter and cross-section are those of a cylinder that holds the conductor's atoms at the bulk's mean volume for an atom. The excess energy is at 0 K, over as much of the bulk crystal as its atoms make. 1 fΩ m² is 10⁻¹⁵ Ω m², and one quantum is 77.5 µS.", "structure_found_by": "Of the round cuts of about this diameter through the crystal, we took the one that breaks the fewest bonds for its girth and keeps near the formula, by a count of bonds and not by DFT. It keeps r²SCAN's bulk lattice along its axis, in the shortest repeat. PBEsol relaxed all its atoms, both as cut and from a shaken start with no symmetry. The shaken one ended 1.012 eV lower, and r²SCAN then relaxed that. Longer repeats and other packings weren't searched, so it needn't be the lowest form, and a real wire might reconstruct or break up. r²SCAN's relaxation has 0.1 eV of smearing, and k-points that span 80 Å or more. With those it also tried a start with parallel moments and one with mixed signs. The cell is 0.319 eV lower with moments, so it was relaxed again with them, and the other methods start from those. Each method's final run also started from larger moments, whose state is taken, with no further relaxation, if it's over 3 meV lower. r²SCAN was also searched again with its final run's settings, from parallel and mixed moments, and the lowest settled state is taken if it's over 3 meV lower, in that method alone and with no further relaxation. Another magnetic order may be lower still.", "tests": "Our sums gave free electrons' exact conductance within 1% in one, two and three dimensions, but they can miscount at a node or a small gap, usually upwards, unless the mesh there is very fine. Several metals' bulk conductances are within about 1% of those that a second code, our DFT code, gave by another method, and CoSi's and CuAl2's within 3%. A finer mesh moved most tested bulks' by at most about 1%. In six wires, of Cu, Ru, Mo, NiAl, CoSi and NbAs, a cutoff of 600 eV, 5 Å more vacuum or denser k-points in the self-consistent run moved r²SCAN's conductance by at most 1.3%, its excess energy by 0.2% and its work function by 0.09 eV (2%). Two other settings matter more. ", "lab_check": "The conductance hasn't been checked against measurements. The work functions missed our check, on 24 clean faces of ten elements, in films of 1.5 nm or more, against Derry, Kern and Worth's recommended values (as arXiv:1902.07811 quotes them). On average r²SCAN's were 0.28 eV (5.9%) off, PBEsol's 0.20 eV (4.2%) and RPBE's 0.41 eV (8.7%), mostly too low, where our mark was 5%. Their changes between faces were 38 to 43% off, against a mark of 35%, though about 89% had the right sign.", "doubts": ["Some of these results are doubtful; see the notes after them."], "results": {"r²SCAN": {"ballistic_conductance_along": {"[111]": {"in_quanta_of_2e2_over_h": 0.0045, "per_area_of_the_cross_section_per_fOhm_m2": 0.0012, "the_bulk's_per_fOhm_m2": 1.19, "over_the_bulk's": 0.001, "quanta_with_the_chemical_potential_shifted_by_eV": {"-0.2": 0.346, "-0.1": 0.0608, "+0.1": 0.122, "+0.2": 0.828}, "conductivity_over_the_bulk's_if_all_states_had_one_lifetime": 0.0001}}, "gap_eV": 0.29, "density_of_states_at_the_chemical_potential_per_eV_and_atom_of_the_conductor": 0.0039, "the_bulk's_density_of_states": 0.293, "work_function_eV": 3.05, "excess_energy_eV_per_atom": 1.28, "excess_energy_per_nominal_surface_J_m2": 2.74, "moments_in_the_atoms'_spheres_muB": {"least": -0.02, "most": 0.18, "sum": 0.79}, "another_state_of_the_spins": {"from": "larger starting moments", "the_cell's_energy_over_the_state_above_eV": 0.076, "moments_muB": {"least": 0.0, "most": 0.2, "sum": 1.58}}}, "PBEsol": {"lengths_scaled_by": 0.9955, "ballistic_conductance_along": {"[111]": {"in_quanta_of_2e2_over_h": 0.0201, "per_area_of_the_cross_section_per_fOhm_m2": 0.0054, "the_bulk's_per_fOhm_m2": 1.2, "over_the_bulk's": 0.0044, "quanta_with_the_chemical_potential_shifted_by_eV": {"-0.2": 0.494, "-0.1": 0.227, "+0.1": 0.362, "+0.2": 0.779}, "conductivity_over_the_bulk's_if_all_states_had_one_lifetime": 0.0003}}, "gap_eV": 0.22, "density_of_states_at_the_chemical_potential_per_eV_and_atom_of_the_conductor": 0.0244, "the_bulk's_density_of_states": 0.297, "work_function_eV": 3.11, "excess_energy_eV_per_atom": 1.377, "excess_energy_per_nominal_surface_J_m2": 2.97, "moments_in_the_atoms'_spheres_muB": {"least": -0.07, "most": 0.17, "sum": 0.8}, "another_state_of_the_spins": {"from": "larger starting moments", "the_cell's_energy_over_the_state_above_eV": 0.017, "moments_muB": {"least": 0.0, "most": 0.18, "sum": 1.45}}}, "RPBE": {"lengths_scaled_by": 1.0108, "ballistic_conductance_along": {"[111]": {"in_quanta_of_2e2_over_h": 0.0255, "per_area_of_the_cross_section_per_fOhm_m2": 0.0066, "the_bulk's_per_fOhm_m2": 1.16, "over_the_bulk's": 0.0057, "quanta_with_the_chemical_potential_shifted_by_eV": {"-0.2": 0.318, "-0.1": 0.255, "+0.1": 0.407, "+0.2": 0.689}, "conductivity_over_the_bulk's_if_all_states_had_one_lifetime": 0.0004}}, "gap_eV": 0.21, "density_of_states_at_the_chemical_potential_per_eV_and_atom_of_the_conductor": 0.0301, "the_bulk's_density_of_states": 0.315, "work_function_eV": 3.02, "excess_energy_eV_per_atom": 1.066, "excess_energy_per_nominal_surface_J_m2": 2.23, "moments_in_the_atoms'_spheres_muB": {"least": -0.05, "most": 0.17, "sum": 0.81}, "another_state_of_the_spins": {"from": "larger starting moments", "the_cell's_energy_over_the_state_above_eV": 0.068, "moments_muB": {"least": 0.0, "most": 0.16, "sum": 1.01}}}, "PBEsol+SOC": {"no_result": "It's magnetic in PBEsol, and we added spin–orbit coupling only where there are no moments."}}, "agreement_on_the_conductance_per_area": {"[111]": {"range_across_methods_as_percent_of_their_mean": 124, "it_is": "below the bulk's in every method"}}, "inside_the_wire": {"about": "In r²SCAN.", "a_bond_joins_atoms_of_the_ideal_cut_within_A": 2.7, "percent_of_the_bulk's_bonds_lost": 37, "mean_change_in_a_bond's_length_percent": -1.9, "widest_distance_across_between_nuclei_A": 5.0, "percent_of_atoms_that_lost_a_bond": 80}, "structure_in_r²SCAN": {"repeat_A": [[7.8055, 0.0, 0.0]], "currents'_directions": {"[111]": [1.0, 0.0, 0.0]}, "atoms_A": [["Hf", 5.515, 3.755, 7.756], ["N", 6.002, 5.282, 6.174], ["Hf", 2.284, 4.499, 6.539], ["N", 1.798, 2.978, 8.117], ["Hf", 0.626, 1.9, 6.695], ["N", 4.096, 2.952, 6.211], ["Hf", -0.621, 6.356, 7.598], ["N", 3.704, 5.323, 8.076], ["Hf", 4.788, 4.216, 4.776], ["Hf", 3.409, 1.69, 7.612], ["N", 6.913, 2.217, 7.929], ["N", 0.82, 3.384, 5.364], ["Hf", 4.396, 6.579, 6.679], ["Hf", 3.006, 4.048, 9.503], ["N", 0.88, 6.036, 6.343], ["N", 6.979, 4.871, 8.921], ["Hf", 0.139, 3.238, 9.376], ["N", 4.325, 2.672, 9.154], ["Hf", -0.146, 5.008, 4.898], ["N", 3.481, 5.603, 5.145]], "their_moments_muB": [0.05, 0.0, -0.02, 0.0, 0.12, 0.0, 0.02, 0.01, 0.06, 0.15, 0.02, 0.0, -0.01, 0.15, 0.0, 0.0, 0.18, 0.0, 0.06, 0.0]}, "notes_on_the_results": {"doubts": ["An atom moved by 1.1 Å from the ideal cut, so this has partly rebuilt itself, and may no longer have the named faces or the crystal's packing.", "It has moments in r²SCAN, unlike the bulk in these runs. r²SCAN tends to overestimate a metal's moments, so they may be too large or spurious.", "In r²SCAN, PBEsol and RPBE it has a gap, so only thermal carriers conduct, and their number is very unsure, as these functionals usually underestimate gaps. The work function is then counted from within that gap.", "In r²SCAN, PBEsol and RPBE two starts ended in different states of the spins. "]}, "run_times": ["r²SCAN relaxation of a bulk crystal, in VASP, 2 runs (2 atoms): 39 to 47 s each on 16 vCPUs (AMD EPYC, Intel Xeon).", "r²SCAN bands of a bulk crystal, in VASP (2 atoms): 215 s on 16 vCPUs (AMD EPYC).", "PBEsol relaxation of a bulk crystal, in VASP, 2 runs (2 atoms): 14 to 15 s each on 16 vCPUs (AMD EPYC, Intel Xeon).", "PBEsol bands of a bulk crystal, in VASP (2 atoms): 119 s on 16 vCPUs (AMD EPYC).", "RPBE relaxation of a bulk crystal, in VASP, 2 runs (2 atoms): 7 to 13 s each on 16 vCPUs (AMD EPYC).", "RPBE bands of a bulk crystal, in VASP (2 atoms): 96 s on 16 vCPUs (Intel Xeon).", "PBEsol bands with spin–orbit coupling of a bulk crystal, in VASP (2 atoms): 427 s on 16 vCPUs (Intel Xeon).", "PBEsol relaxation of a wire, in VASP, which ended unfinished, 2 runs (20 atoms): 819 to 1,232 s each on 32 vCPUs (AMD EPYC).", "PBEsol relaxation of a wire, in VASP, 2 runs (20 atoms): 280 to 338 s each on 32 vCPUs (AMD EPYC).", "r²SCAN relaxation of a wire, in VASP, 2 runs (20 atoms): 790 to 987 s each on 32 vCPUs (AMD EPYC).", "r²SCAN single point of a wire, in VASP, 5 runs (20 atoms): 266 to 934 s each on 32 vCPUs (AMD EPYC).", "r²SCAN relaxation of a wire, in VASP, which ended unfinished (20 atoms): 1,557 s on 32 vCPUs (AMD EPYC).", "r²SCAN bands of a wire, in VASP (20 atoms): 1,087 s on 32 vCPUs (AMD EPYC).", "r²SCAN single point of a bulk crystal, in VASP (2 atoms): 47 s on 16 vCPUs (AMD EPYC).", "PBEsol bands of a wire, in VASP (20 atoms): 737 s on 32 vCPUs (AMD EPYC).", "PBEsol single point of a wire, in VASP (20 atoms): 307 s on 32 vCPUs (AMD EPYC).", "PBEsol single point of a bulk crystal, in VASP (2 atoms): 37 s on 16 vCPUs (AMD EPYC).", "RPBE bands of a wire, in VASP (20 atoms): 1,029 s on 32 vCPUs (AMD EPYC).", "RPBE single point of a wire, in VASP (20 atoms): 336 s on 32 vCPUs (AMD EPYC).", "RPBE single point of a bulk crystal, in VASP (2 atoms): 25 s on 16 vCPUs (AMD EPYC)."]}